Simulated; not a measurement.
{"formula": "C14H18MgO", "space_group": "C2/c", "property": "electric field gradients and quadrupole couplings", "method": {"name": "r²SCAN+rVV10", "program": "dft", "known_error": "In our tests on 74 crystals, 83 quadrupole couplings of various elements lay typically 10% from the measured ones, and within 25% four times in five, though small ones can be far off."}, "notes": ["The gradients are for atoms at rest. Vzz is the tensor's principal value of largest size. A coupling is the size of eQVzz/h, for the isotope's tabulated quadrupole moment Q (Stone, IAEA, INDC(NDS)-0833, 2021). A site's number counts its element's sites in the structure's order.", "Our tests had no ²H. Where water or a CH₃, NH₃ or NH₄ group turns, a measured coupling is an average, and can be far smaller.", "The remaining notes are on the crystal's structure and ground state.", "In a crystal of molecules, the gap in r²SCAN+rVV10 was typically 35 to 45% narrower than by G₀W₀ in our tests."], "caution": "Some of these results are doubtful; see the notes after them.", "values": {"sites": {"Mg": {"Vzz_1e21_V_per_m2": 1.2, "asymmetry": 0.7, "Vzz_axis": "at 90° to its shortest bond (to O)", "isotope": "25Mg", "quadrupole_coupling_size_MHz": 5.8, "highest_NQR_line_MHz": 1.61}, "H1": {"Vzz_1e21_V_per_m2": 2.71, "asymmetry": 0.09, "isotope": "2H", "quadrupole_coupling_size_MHz": 0.187, "highest_NQR_line_MHz": 0.144}, "H2": {"Vzz_1e21_V_per_m2": 2.79, "asymmetry": 0.01, "isotope": "2H", "quadrupole_coupling_size_MHz": 0.193, "highest_NQR_line_MHz": 0.145}, "H3": {"Vzz_1e21_V_per_m2": 3.0, "asymmetry": 0.07, "isotope": "2H", "quadrupole_coupling_size_MHz": 0.207, "highest_NQR_line_MHz": 0.159}, "H4": {"Vzz_1e21_V_per_m2": 2.72, "asymmetry": 0.01, "isotope": "2H", "quadrupole_coupling_size_MHz": 0.188, "highest_NQR_line_MHz": 0.142}, "H5": {"Vzz_1e21_V_per_m2": 2.61, "asymmetry": 0.07, "isotope": "2H", "quadrupole_coupling_size_MHz": 0.18, "highest_NQR_line_MHz": 0.138}, "H6": {"Vzz_1e21_V_per_m2": 3.03, "asymmetry": 0.07, "isotope": "2H", "quadrupole_coupling_size_MHz": 0.209, "highest_NQR_line_MHz": 0.161}, "H7": {"Vzz_1e21_V_per_m2": 3.01, "asymmetry": 0.07, "isotope": "2H", "quadrupole_coupling_size_MHz": 0.208, "highest_NQR_line_MHz": 0.159}, "H8": {"Vzz_1e21_V_per_m2": 3.0, "asymmetry": 0.06, "isotope": "2H", "quadrupole_coupling_size_MHz": 0.207, "highest_NQR_line_MHz": 0.159}, "H9": {"Vzz_1e21_V_per_m2": 3.0, "asymmetry": 0.06, "isotope": "2H", "quadrupole_coupling_size_MHz": 0.207, "highest_NQR_line_MHz": 0.158}, "C1": {"Vzz_1e21_V_per_m2": 0.76, "asymmetry": 0.98}, "C2": {"Vzz_1e21_V_per_m2": 4.92, "asymmetry": 0.14}, "C3": {"Vzz_1e21_V_per_m2": 1.32, "asymmetry": 0.09}, "C4": {"Vzz_1e21_V_per_m2": 1.33, "asymmetry": 0.01}, "C5": {"Vzz_1e21_V_per_m2": 1.21, "asymmetry": 0.11}, "C6": {"Vzz_1e21_V_per_m2": 1.33, "asymmetry": 0.05}, "C7": {"Vzz_1e21_V_per_m2": 1.49, "asymmetry": 0.18}, "O": {"Vzz_1e21_V_per_m2": -19.7, "asymmetry": 0.77, "isotope": "17O", "quadrupole_coupling_size_MHz": 12.2, "highest_NQR_line_MHz": 3.35}}}, "structure": {"cell": {"a": 12.16, "b": 9.532, "c": 11.138, "beta": 118.15}, "sites": [["Mg", "4e", 0, 0.1407, 0.25], ["H", "8f", 0.0233, 0.4048, 0.4418], ["H", "8f", 0.0412, 0.3263, 0.6563], ["H", "8f", 0.0672, 0.0766, 0.5887], ["H", "8f", 0.1117, 0.3913, 0.8931], ["H", "8f", 0.1286, 0.4421, 0.1948], ["H", "8f", 0.1307, 0.1476, 0.8462], ["H", "8f", 0.1498, 0.1861, 0.0902], ["H", "8f", 0.2488, 0.0717, 0.507], ["H", "8f", 0.26, 0.2778, 0.3476], ["C", "8f", 0.0123, 0.4064, 0.8239], ["C", "8f", 0.0284, 0.4472, 0.1609], ["C", "8f", 0.1178, 0.0117, 0.6777], ["C", "8f", 0.1513, 0.0491, 0.8132], ["C", "8f", 0.1593, 0.1277, 0.1779], ["C", "8f", 0.2124, 0.0673, 0.3978], ["C", "8f", 0.2189, 0.1754, 0.3144], ["O", "4e", 0, 0.3592, 0.25]], "relaxed_in": "r²SCAN+rVV10", "starting_structure": "a measured one from the Crystallography Open Database"}, "ground_state": {"method": "r²SCAN+rVV10", "program": "dft", "energy_above_hull_meV_per_atom": 232, "magnetic_order": "none"}, "notes_on_the_results": {"notes": ["Where the asymmetry is near 1, Vzz's sign and axis say little.", "The remaining notes are on the crystal's structure and ground state.", "Its volume ends 10% smaller than in the measured structure from which it began. The calculation leaves out thermal and zero-point expansion."]}, "run_times": {"this_property": ["r²SCAN+rVV10 single point with electric field gradients (68 atoms, 75 k-points): 17 s on 16 vCPUs (AMD EPYC)."]}}